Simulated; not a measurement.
{"film": "amorphous InGaZnO₄ of low density (4.75 g/cm³)", "defect": "two added H, from a split H₂", "method": "Plane-wave PAW DFT in VASP 6.6.1, with the potentials In_d, Ga_d_GW, Zn, O and H, at 450 eV, in a periodic amorphous cell of about 72 metal atoms, made self-consistent at the one k-point (¼, ¼, ¼). Each run begins with a rough one in PBEsol, which in a charged cell gives a BRMIX warning, as it starts from neutral atoms. Every run is a single point at a structure that r²SCAN relaxed in our DFT code, in a cell that a learned potential had quenched. A defect's structure is a minimum from a search about one site. It needn't be the lowest there, nor its charge the stable one. The cell has one defect for about 100 O, and a uniform background cancels any charge. Its O are matched to the perfect film's by the least movement, which also names any vacant site, and a distance from the defect is from the nearest of that site and its H. r²SCAN and LAK are meta-GGAs, and HSE06 is a screened hybrid. A shift is a core electron's binding energy, as XPS sees it, less its element's mean in the perfect cell. An initial-state shift has no hole, and is that of the depth of r²SCAN's 1s level, for the metals too. A shift with the hole comes from the cost in total energy of taking an electron from one atom's O 1s, In 3d, Ga 2p or Zn 2p shell and out of the cell, while the valence electrons relax, without spin, and the atoms and the other core electrons are held. That cost less the 1s level's depth is set against its mean over eight O, or two atoms of that metal, drawn at random from the perfect cell, and the difference is added to the initial-state shift. A defect's cell is aligned with the perfect one on the levels of the half of the atoms that lie furthest from the defect. The atoms described are any hydroxyl's O, the nearest metal to any H on metal and, where electrons are trapped, the nearby metal or pair of metals whose spheres gain most s electrons in r²SCAN. Beside an H, those must also match the metals that hold the electrons in our DFT code. If that leaves no O or no metal, the most changed one is added, which is that within 4 Å whose 1s level the defect moves most, up or down. In, Ga and Zn count as bonded to O within 2.65, 2.35 and 2.5 Å, and to H within 2.45, 2.2 and 2.25, and H to O within 1.3.", "film's_making": "The film is modelled by 8 cubic, periodic and stoichiometric cells of 168 atoms, with no surface and no hydrogen of their own. A learned potential cooled each from a melt, at 10 K/ps from 1,900 to 700 K, in a swollen box that it then released, which left it less dense, with wider voids. r²SCAN relaxed the cells to zero pressure, though a cube keeps a shear stress of about 1 GPa, and aged them: it put a vacancy (neutral, and +2) or a proton at each O, or a hydride beside each metal atom, relaxed, undid that and relaxed again, and kept any form that was over 0.04 eV lower with no O–O or metal–metal bond. A wider search can still find lower ones. A sputtered or ALD film isn't made so, and its structure may differ.", "known_errors": "An initial-state shift can have the wrong sign beside a defect: in our first 450 or so defects, r²SCAN's hole added 0.4 to 1.0 eV at a hydroxyl, and took 0.3 to 1.0 eV from a metal with trapped electrons, 0.2 ± 0.1 from a hydride's metal and 0.1 ± 0.2 from an O beside a vacancy. Beside a charged defect that was alone, with no free carriers, the shifts would be roughly 0.2 eV higher for each positive charge and lower for each negative one, which can be 100% of them, and that isn't added. The few drawn atoms leave the zero of the shifts with a hole unsure by about 0.04 eV, or 8% of a shift of 0.5 eV. In five defects' cells, a cutoff of 600 eV or four k-points moved r²SCAN's shifts by at most 0.01 eV, or 2% of their mean size. Between gases, such shifts were within about 5% of those of PySCF with all electrons, though each metal had only two or three gases. No larger cell was tried, and no second code has repeated a film.", "lab_check": "Against hydroxyls' measured O 1s shifts in eight crystalline hydroxides and oxyhydroxides, r²SCAN's were 14% (0.16 eV) off on average, mostly too small, which passes our bar of 25%. LAK's and HSE06's were 12% off. In amorphous InGaZnO₄, ZnGa₂O₄ and ZnAl₂O₄, seven separations of O 1s from a metal's line, less the same in that metal's own oxide, were 92% (0.23 eV) off in r²SCAN, which misses that bar, though the sources themselves scatter by 0.1 to 0.3 eV. The shifts of metal–metal bonds in GaSe and InSe had the right sign and were 33% too small, but are too few for a test. No shift at a vacancy or a hydride was checked.", "series": "XPS shifts: split H₂ molecules in amorphous InGaZnO₄ of low density (4.75 g/cm³)", "cell": {"name": "cell 8, site 75", "atoms_with_no_defect": "In24 Ga24 Zn24 O96", "side_Å": 13.98, "film's_density_g/cm³": 4.75}, "charge": "0", "hydrogen_is": "one H on metal and a hydroxyl", "atoms_within_4_Å_of_the_defect_or_described_below,_by_their_numbers_in_this_cell,_xyz_in_Å": "H 168: 0.00 0.00 0.00; H 169: -0.26 -1.04 1.10; O 136: 0.05 0.69 -0.71; Zn 60: -1.37 -2.12 0.78; Ga 43: -1.69 1.31 -1.22; Zn 64: 0.98 0.10 -2.30; O 98: -3.24 -1.52 1.45; O 94: -1.15 -4.01 1.10; O 158: -2.31 -2.11 -0.99; Ga 34: -1.48 -1.51 -2.45; O 155: -3.13 0.94 -0.21; O 90: 0.29 -1.52 -2.91; O 122: -1.95 0.32 -2.76; O 87: -1.26 3.06 -1.42; In 7: -3.54 0.52 1.84", "atoms": [{"line": "O 1s of atom 136", "is": "a hydroxyl's O", "neighbours_(and_how_many_O_each_metal_has)": "Ga at 1.91 Å (4 O), Zn at 1.93 Å (3 O); H at 0.994 Å", "from_the_defect_Å": 0.99, "in_the_perfect_film": "Zn at 1.83 Å (3 O), Ga at 1.85 Å (4 O), Ga at 2.15 Å (5 O)", "moved_from_there_Å": 0.75, "initial-state_shift_in_r²SCAN_eV": 1.04, "of_which_the_change_from_the_perfect_film_eV": 0.96, "shift_with_the_hole_eV": {"r²SCAN": 1.81, "LAK": 1.89, "HSE06": 1.86}}, {"line": "Zn 2p of atom 60", "is": "the nearest metal to an H on metal", "neighbours": "O at 1.93, 2.01 and 2.08 Å; H at 1.58 Å; nearest metal Zn at 3.07 Å", "from_the_defect_Å": 1.58, "in_the_perfect_film": "O at 1.87, 1.88 and 1.89 Å; nearest metal Zn at 2.84 Å", "moved_from_there_Å": 0.64, "initial-state_shift_in_r²SCAN_eV": -0.33, "of_which_the_change_from_the_perfect_film_eV": -0.48, "shift_with_the_hole_eV": {"r²SCAN": -0.45, "LAK": -0.49, "HSE06": -0.54}}], "other_atoms_within_4_Å": {"columns": "the atom (and its neighbours), its distance from the defect in Å, its initial-state shift in r²SCAN, and the change in that from the perfect film, in eV", "rows": ["Ga 43 (4 O) 2.46 0.15 0.19", "Zn 64 (3 O) 2.50 0.68 -0.31", "O 98 (In2Zn2, was In2Zn) 3.04 -0.11 0.07", "O 94 (GaZn2) 3.09 -0.55 -0.48", "O 158 (GaZn2) 3.12 -0.24 -0.16", "Ga 34 (4 O, was 5 O) 3.23 -0.22 -0.23", "O 155 (In2GaZn) 3.28 -0.02 0.10", "O 90 (GaZn2, was InGaZn2) 3.29 -0.23 -0.01", "O 122 (Ga2Zn, was Ga2Zn2) 3.39 0.15 0.24", "O 87 (InGa2) 3.60 0.48 -0.08", "In 7 (5 O) 3.71 -0.31 0.12"]}, "initial-state_shifts_in_r²SCAN_of_the_cell's_95_O_other_than_a_hydroxyl's": {"mean_change_from_the_perfect_film_of_the_7_within_4_Å_eV": -0.05, "greatest_eV": {"here": 0.77, "at_the_same_sites_in_the_perfect_film": 0.72}, "number_over_+0.8_eV": {"here": 0, "at_the_same_sites_in_the_perfect_film": 0}}, "mean_seconds_for_one_hole_on_16_vCPUs,_with_the_last_two_starting_from_r²SCAN's_orbitals": {"the start in PBEsol": 428, "r²SCAN": 749, "LAK": 940, "HSE06": 3661}, "run_times": ["r²SCAN ground state, with core levels and field gradients, in VASP, 2 runs (168 to 170 atoms): 522 to 868 s each on 16 vCPUs (AMD EPYC).", "single points with a core hole in r²SCAN, then LAK, then HSE06, in VASP, 2 runs (170 atoms): 5,528 to 6,034 s each on 16 vCPUs (AMD EPYC).", "LAK ground state, with core levels and field gradients, in VASP (170 atoms): 1,194 s on 16 vCPUs (Intel Xeon).", "HSE06 ground state, with core levels and field gradients, in VASP (170 atoms): 2,330 s on 16 vCPUs (Intel Xeon)."]}